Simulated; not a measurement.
{"formula": "PbS", "space_group": "Fm-3m", "property": "dielectric response", "method": {"name": "r²SCAN perturbation theory for the field, and r²SCAN+rVV10 finite displacements for the vibrations, at 0 K", "program": "dft", "known_error": "In our tests of r²SCAN on salts of Pb or Bi, without spin–orbit coupling, the static permittivity was typically 17% from the measured one and up to 68% (12 crystals), and the electronic permittivity was typically 26% too low where it was over 10 (6 crystals)."}, "notes": ["The indices and the reflectance, at normal incidence, hold well below the gap and above the vibrations, and the polarisability is by Clausius and Mossotti's relation.", "The listed frequencies are harmonic, at Γ and transverse, with each degenerate set given once. Stability away from Γ wasn't calculated.", "The remaining notes are on the crystal's structure and ground state.", "The ground state's two gaps alone don't show whether spin–orbit coupling has inverted the bands.", "Without spin–orbit coupling, the gap in r²SCAN+rVV10 of a compound of Pb, Bi or Po can be far wider than the real one, as it is in PbTe and Bi₂Te₃.", "With spin–orbit coupling a gap in r²SCAN+rVV10 is usually too narrow, unless the bands are inverted, so it needn't be nearer the real one than the gap without."], "caution": "Some of these results are doubtful; see the notes after them.", "structure": {"cell": {"a": 5.941}, "sites": [["Pb", "4a", 0, 0, 0], ["S", "4b", 0.5, 0.5, 0.5]], "relaxed_in": "r²SCAN+rVV10", "starting_structure": "a calculated one from the Materials Project"}, "values": {"static_permittivity": 194, "electronic_permittivity": 14.4, "ionic_permittivity": 179, "refractive_index": 3.79, "principal_refractive_indices": [3.789, 3.789, 3.789], "birefringence": 0.0, "reflectance_below_the_gap": 0.339, "electronic_polarisability_Å3_per_formula_unit": 10.2, "static_permittivity_tensor": [[194, 0, 0], [0, 194, 0], [0, 0, 194]], "electronic_permittivity_tensor": [[14.4, 0, 0], [0, 14.4, 0], [0, 0, 14.4]], "born_charges_e": [{"site": "Pb", "mean": 4.47}, {"site": "S", "mean": -4.47}], "infrared_active_frequencies_cm-1": [61], "permittivity_that_each_adds": [179], "other_optical_frequencies_cm-1": [], "highest_polar_longitudinal_frequency_cm-1": 225}, "measured": ["The measured highest zone-centre phonon that isn't an LO mode is 65 cm⁻¹, at 300 K (quoted by Zhang et al., Physical Review B, 2009).", "The measured static permittivity is 175, from measured optical phonon frequencies (quoted by Egerton, thesis, 1968).", "The measured electronic permittivity is 17.2 (quoted by Zhang et al., Physical Review B, 2009).", "A measured frequency includes anharmonicity, which a harmonic one leaves out, and a mode that the measurement doesn't see can lie higher.", "A static permittivity can change greatly with temperature where a phonon is soft.", "Measured: electronic permittivity 17 (cubic).", "Measured: electronic permittivity 17.2 (298 K).", "Measured: highest zone-centre phonon 65.04 cm⁻¹ (300 K, zone-centre TO phonon).", "Measured: refractive index 4.19 (at 6000 nm).", "Measured: refractive index 4.3 (galena, single crystal, absorbing crystal).", "Measured: refractive index 3.91 (average index, visible light).", "Measured: static permittivity 174.4 (NaCl type).", "Measured: static permittivity 175 (cubic).", "Measured: zone-centre LO phonon 212 cm⁻¹ (single crystal, 298 K, infrared reflectivity oscillator fit).", "Measured: zone-centre LO phonon 223 cm⁻¹ (cubic).", "Measured: zone-centre LO phonon 212 cm⁻¹ (cubic)."], "ground_state": {"method": "r²SCAN+rVV10", "program": "dft", "energy_above_hull_meV_per_atom": 0, "magnetic_order": "none"}, "notes_on_the_results": {"notes": ["The least direct gap is only 0.58 eV in r²SCAN+rVV10, whose gaps are usually too narrow, and spin–orbit coupling is left out, so the electronic permittivity and the figures that follow from it may be far off.", "The ions' part of the static permittivity comes from the vibration at 61 cm⁻¹, whose kinetic energy is 87% S and 13% Pb.", "Spin–orbit coupling more than halves the gap in r²SCAN+rVV10, so these values, which leave it out, may be far off.", "The structure's symmetry forbids piezoelectricity.", "The remaining notes are on the crystal's structure and ground state.", "The crystal's relaxation began in space group R3m with 2 atoms in the primitive cell, and ended within 0.03 Å of the higher symmetry of space group Fm-3m."]}, "run_times": {"this_property": ["r²SCAN+rVV10 finite-difference Γ-point phonons with their ground state, 2 runs (2 atoms): 11 s (9×9×9 k-mesh) and 35 s (14×14×14 k-mesh) on 16 vCPUs (Intel Xeon).", "r²SCAN DFPT permittivity and Born charges with their ground state (2 atoms, 9×9×9 k-mesh, further k-points of its own for the field's response): 82 s on 4 vCPUs (AMD EPYC).", "Together these used 18 vCPU-minutes."]}}